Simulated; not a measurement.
{"formula": "K3GdAs2S8", "space_group": "C2/c", "property": "surface energy and band edges", "of": {"face": "(0 2 1)", "terminations": ["K, with S at 0.56 Å beneath it as cut", "S, with S at 0.31 Å, S at 0.61 Å, K at 0.77 Å, Gd at 0.86 Å and KS2 at 1.06 Å beneath it as cut"]}, "method": {"name": "r²SCAN+rVV10 on a slab", "program": "dft"}, "notes": ["The cut breaks 9.6 K–S (3.12 to 3.71 Å) and 3.2 Gd–S (2.79 to 3.09 Å) bonds per nm², for the two new faces together.", "The slab's two sides differ, so its energy and stress are their means, and any pair of numbers is in the order of the terminations.", "The slab is bare and stoichiometric. A learned potential (PET-OMat, with Tb for Gd) chose its cut.", "The remaining notes are on the crystal's structure and ground state.", "The gap in r²SCAN+rVV10 is typically 20 to 30% too narrow, by our tests.", "r²SCAN+rVV10 can choose the wrong magnetic order, or give one to a crystal that really has none."], "caution": "Some of these results are doubtful; see the notes after them.", "values": {"mean_surface_energy_J_per_m2": null, "ionisation_energy_eV": null, "electron_affinity_eV": null}, "structure": {"cell": {"a": 10.343, "b": 18.551, "c": 8.746, "beta": 116.52}, "sites": [["K", "4a", 0, 0, 0], ["K", "4e", 0, 0.236, 0.25], ["K", "4e", 0, 0.4951, 0.25], ["Gd", "4e", 0, 0.7436, 0.25], ["As", "8f", 0.2192, 0.3781, 0.1034], ["S", "8f", 0.0122, 0.3568, 0.5186], ["S", "8f", 0.182, 0.1759, 0.65], ["S", "8f", 0.2001, 0.172, 0.0626], ["S", "8f", 0.246, 0.0085, 0.8726]], "relaxed_in": "r²SCAN+rVV10", "starting_structure": "a measured one from the Crystallography Open Database", "slab": {"atoms": 84, "thickness_A": 17.9, "surface_cell": {"a": 10.34, "b": 12.2, "gamma": 84.0}}}, "ground_state": {"method": "r²SCAN+rVV10", "program": "dft", "energy_above_hull_meV_per_atom": 0, "magnetic_order": "ferromagnetic", "kind_of_order_is_decided_in_this_method": false}, "notes_on_the_results": {"notes": ["As cut, the slab has an electric field inside, from a polar cut or from charge that passes between its sides, and it wasn't relaxed. Another termination of this face needn't have one. Such a field tilts a slab's levels, and makes its energy depend on its thickness. So its figures are unreliable, and none is given as a value.", "The remaining notes are on the crystal's structure and ground state.", "The magnetic order is undecided, since the lowest states are too close to rank with confidence."], "on_the_method": {"known_error": "None applies, since it gives no value."}}, "run_times": {"this_property": ["The learned potential PET-OMat, first guess at the structure, which DFT may not use (28 atoms): 10 s on 4 vCPUs (AMD EPYC).", "The learned potential PET-OMat, screening and relaxations of candidate slabs, 6 runs: from 78 s (at most 96 atoms, 1 face) to 6.0 min (at most 96 atoms, 13 faces) on 16 vCPUs, summing to 16 min.", "r²SCAN+rVV10 relaxation in a fixed cell, 4 runs (4 k-points, spin-polarised, cell with vacuum): from 9.8 min (56 atoms, 7 steps) to 2.4 h (84 atoms, 28 steps) on 16 vCPUs, summing to 3.5 h.", "r²SCAN+rVV10 single point, 15 runs (spin-polarised): from 48 s (28 atoms, 16 k-points) to 34 min (28 atoms, 330 k-points) on 16 vCPUs, summing to 2.5 h.", "r²SCAN+rVV10 single point, 5 runs (84 atoms, spin-polarised, cell with vacuum): from 31 min (36 k-points) to 68 min (4 k-points) on 32 vCPUs, summing to 3.8 h.", "r²SCAN+rVV10 single point with band energies, 3 runs (spin-polarised): from 65 s (28 atoms, 12 k-points, bands at 1 k-point) to 21 min (84 atoms, 6 k-points, bands at 17 k-points, cell with vacuum) on 16 vCPUs (AMD EPYC), summing to 38 min.", "HSE06 single point, 3 runs (spin-polarised): from 4.7 min (28 atoms, 12 k-points) to 70 min (56 atoms, 4 k-points, cell with vacuum) on 32 vCPUs, summing to 2.0 h.", "Together these used 298 vCPU-hours.", "These runs were for 6 cuts of its faces together."]}}